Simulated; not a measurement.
{"formula": "PtCu4Au4", "space_group": "I4/mmm", "property": "electric field gradients and quadrupole couplings", "method": {"name": "r²SCAN", "program": "dft", "known_error": "These runs use's own PAW data, which differ from the ground state's."}, "notes": ["The gradients are for atoms at rest. Vzz is the tensor's principal value of largest size. A coupling is the size of eQVzz/h, for the isotope's tabulated quadrupole moment Q (Stone, IAEA, INDC(NDS)-0833, 2021).", "Spin–orbit coupling is left out, which can move the gradients at and beside Pt and Au. In our tests it moved some heavy elements' by next to nothing, and Bi's in Bi₂Se₃ by over half.", "We haven't compared a gradient at Pt with measurement, so the known error doesn't cover it."], "caution": "Some of these results are doubtful; see the notes after them.", "structure": {"cell": {"a": 8.486, "c": 3.68}, "sites": [["Pt", "2a", 0, 0, 0], ["Cu", "8h", 0.335, 0.335, 0], ["Au", "8i", 0.3208, 0, 0]], "relaxed_in": "r²SCAN", "starting_structure": "a calculated one from the Alexandria database"}, "values": {"sites": {"Pt": {"Vzz_1e21_V_per_m2": 10.8, "asymmetry": 0.0}, "Cu": {"Vzz_1e21_V_per_m2": -0.91, "asymmetry": 0.09, "isotope": "63Cu", "quadrupole_coupling_size_MHz": 4.83, "highest_NQR_line_MHz": 2.42}, "Au": {"Vzz_1e21_V_per_m2": -8.81, "asymmetry": 0.06, "Vzz_axis": "at right angles to c (towards a neighbouring Pt)", "isotope": "197Au", "quadrupole_coupling_size_MHz": 116, "highest_NQR_line_MHz": 58.3}}}, "ground_state": {"method": "r²SCAN", "program": "dft", "energy_above_hull_meV_per_atom": 28, "magnetic_order": "none"}, "notes_on_the_results": {"notes": ["Among the atoms of Au, Vzz lies along 2 different directions.", "By Löwdin's projections in the DFT code, Au's d orbitals hold 9.75 electrons, and dxy + dx²−y² − (dxz + dyz)/2 − dz² is +0.02, with z along the axis of Vzz. These counts move charge from anions to cations, so they compare only between sites with like neighbours, and to about 0.03 electron. A positive imbalance makes Vzz more positive, but uneven p orbitals, which aren't counted, often outweigh it.", "The gradient at Pt is what is left of large parts that cancel.", "The gradient at Au is less sure than the known error says. Those of linear gold(I) were 11 to 38% too small, and those of square-planar gold(III) up to 1.9 mm/s off, most of all where the measured one is near zero.", "At Pt and Cu, a coarser mesh of k-points may change the gradient by up to a quarter, or by 0.04 × 10²¹ V/m² where it is small."]}, "run_times": {"this_property": ["r²SCAN single point with electric field gradients (9 atoms, 3,000 k-points): 52 s on 4 vCPUs (Intel Xeon).", "r²SCAN single point with electric field gradients on a coarser k-mesh as a check (9 atoms, 1,440 k-points): 75 s on 4 vCPUs (Intel Xeon).", "r²SCAN single point (9 atoms, 648 k-points): 32 s on 4 vCPUs (AMD EPYC).", "Together these used 11 vCPU-minutes."]}}